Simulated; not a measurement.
{"formula": "Ba2LuCmO6", "space_group": "Fm-3m", "property": "relaxed structure and formation energy", "method": {"name": "r²SCAN", "program": "dft", "known_error": "On compounds of Pa to Cm in our tests, with or without rVV10, it missed over 50 measured formation enthalpies by 0.07 to 0.08 eV per atom and 147 volumes by 2.2% on average."}, "notes": ["DFT took every step of the relaxation. No distortion of lower symmetry was looked for, except any that an order of spins or orbitals brings, so the crystal may be unstable against one.", "The values with spin–orbit coupling rest on a further run, with no atom moved and the spins started along c. All the others leave it out. With Pa to Cm we haven't tested the coupling's effect on the formation energy against measurement, and it can differ much between functionals and between programs.", "The hull is built from a list of measured and predicted phases of these elements, in the same method. Most of those were relaxed by a learned potential and then loosely by DFT, which in a few left the potential's cell as it was.", "In our tests the cohesive energies of Th to Cm missed by up to 1 eV per atom.", "The density takes Cm's mass number as 247.", "The states at the Fermi level are averaged over about 0.1 eV.", "Our list of phases has no other structure of this formula, so none was compared.", "Nearly all the compounds of Cm from which the hull is built are copies of like elements' compounds, so a missing competing phase is likelier than usual.", "A partly filled 5f shell has several states in r²SCAN, and a calculation can end in one that is up to 0.1 eV per atom above the lowest, with another gap and another ranking of the magnetic orders.", "The moments on curium are the spins alone, without the orbital moment, which opposes the spin and is usually as large or larger. The real moments on curium, and their order, may be quite different, or they may vanish.", "Curium has no stable isotope, so this crystal is radioactive.", "r²SCAN can choose the wrong magnetic order in a metal."], "caution": "Some of these results are doubtful; see the notes after them.", "values": {"formation_energy_eV_per_atom": -3.084, "energy_above_hull_meV_per_atom": 10, "cohesive_energy_eV_per_atom": 6.01, "band_gap_eV": 0.0, "states_at_fermi_level_per_eV_per_atom": 0.31, "unenhanced_sommerfeld_coefficient_mJ_per_K2_per_mol_of_atoms": 0.73, "density_g_per_cm3": 8.2, "volume_Å3_per_atom": 16.05, "magnetic_order": "ferromagnetic", "kind_of_order_is_decided_in_this_method": false, "net_moment_μB_per_formula_unit": 5.0, "formation_energy_with_spin_orbit_eV_per_atom": -3.129, "band_gap_with_spin_orbit_eV": 0.0, "states_at_fermi_level_with_spin_orbit_per_eV_per_atom": 0.29, "dimensions_of_bonding": 3, "is_polar": false, "nearest_neighbours_Å": {"Cm–O": 2.15, "Lu–O": 2.17, "Ba–O": 3.05}, "neighbours": {"Ba": "12 O at 3.05 Å [BaO₁₂ cuboctahedron]", "Lu": "6 O at 2.17 Å [LuO₆ octahedron]", "Cm": "6 O at 2.15 Å [CmO₆ octahedron]", "O": "1 Cm at 2.15 Å, 1 Lu at 2.17 Å and 4 Ba at 3.05 Å"}, "shortest_distances_of_other_pairs_Å": {"Ba–Lu": 3.74, "Ba–Cm": 3.74}, "lowest_mixture_of_other_formulas": [{"formula": "BaCmO3", "space_group": "Pnma", "share_of_atoms": 0.5, "formation_energy_eV_per_atom": -3.057, "structure_is_by_analogy": true}, {"formula": "BaLu2O4", "space_group": "Pnma", "share_of_atoms": 0.35, "formation_energy_eV_per_atom": -3.576, "structure_is_from": "the Materials Project"}, {"formula": "BaO2", "space_group": "I4/mmm", "share_of_atoms": 0.15, "formation_energy_eV_per_atom": -2.087, "structure_is_from": "the Materials Project"}], "energy_above_that_mixture_meV_per_atom": 10}, "structure": {"cell": {"a": 8.626}, "sites": [["Ba", "8c", 0.25, 0.25, 0.25], ["Lu", "4a", 0, 0, 0], ["Cm", "4b", 0.5, 0.5, 0.5], ["O", "24e", 0.251, 0, 0]], "relaxed_in": "r²SCAN", "before_relaxation": {"source": "a guess, made by putting other elements into another crystal's structure, with its cell estimated from like compounds, by learned potentials and a fit to DFT's volumes", "space_group": "Fm-3m", "cell": {"a": 8.599}, "sites": [["Ba", "8c", 0.25, 0.25, 0.25], ["Lu", "4a", 0, 0, 0], ["Cm", "4b", 0.5, 0.5, 0.5], ["O", "24e", 0.2532, 0, 0]]}}, "notes_on_the_results": {"notes": ["Through its 12 O, Ba shares faces with 6 Ba, 4 Lu and 4 Cm, and corners with 12 Ba. Through its 6 O, Lu shares faces with 8 Ba, and corners with 6 Cm. Through its 6 O, Cm shares faces with 8 Ba, and corners with 6 Lu.", "The formation energy is relative to bcc Ba, hcp Lu (ferromagnetic in r²SCAN, unlike the real metal; the moments lower that metal by about 25 meV per Lu atom), antiferromagnetic distorted double hcp Cm and O₂ molecules.", "The relaxed crystal is itself among the listed phases, one built by analogy with a form of Ba₂LuUO₆.", "The magnetic order is undecided, since the lowest states are too close to rank with confidence.", "r²SCAN puts the filled 5f levels of curium too high and the empty ones too low, which can close a gap, and then makes its magnetic order unreliable. Such salts are usually insulators, so the real crystal may well have a gap."]}, "run_times": {"relaxation_and_ground_state": ["r²SCAN single point, 11 runs (spin-polarised): from 16 s (10 atoms, 4×4×4 k-mesh) to 2.3 min (20 atoms, 108 k-points, light settings) on 4 vCPUs (Intel Xeon), summing to 7.5 min.", "r²SCAN single point, 6 runs (spin-polarised): from 29 s (20 atoms, 108 k-points, light settings) to 69 s (40 atoms, 64 k-points, light settings) on 16 vCPUs, summing to 4.2 min.", "r²SCAN relaxation, 2 runs (spin-polarised): 28 s (10 atoms, 6×6×6 k-mesh, 5 steps) and 3.8 min (20 atoms, 108 k-points, 10 steps) on 16 vCPUs.", "r²SCAN single point with band energies (10 atoms, 8×8×8 k-mesh, bands at 68 k-points, spin-polarised): 20 s on 16 vCPUs (Intel Xeon).", "r²SCAN single point with band energies (10 atoms, 8×8×8 k-mesh, bands at 33 k-points, spin-polarised): 74 s on 4 vCPUs (Intel Xeon).", "r²SCAN single point with density of states (10 atoms, 5×5×5 k-mesh, 10×10×10 k-mesh for the density of states, spin-polarised): 31 s on 4 vCPUs (Intel Xeon).", "r²SCAN+SOC single point with density of states (10 atoms, 5×5×5 k-mesh, 10×10×10 k-mesh for the density of states): 50 s on 16 vCPUs (AMD EPYC).", "Together these used 3.2 vCPU-hours."]}}